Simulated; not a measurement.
{"series": "H on O's site in BeO, at each charge, as a scatterer of heat", "what_changes": "the charge", "about": "These values are gathered from the members' own records, and the series may have further members that aren't given here. A pair of members is compared in the methods that have both. The methods disagree on it if two put it in opposite orders, each by more than any stated margin, and it's otherwise too close to tell if one is within that margin. Signs are counted likewise. A percentage is null where the mean size is within the margin. Agreement between methods doesn't show that they're right.", "quantities": [{"quantity": "the thermal resistivity that 1e20 defects per cm³ add at 300 K, in m K/kW", "methods_and_checks": ["Each value is from VASP's force constants in that method, our T-matrix for one defect, and phono3py's Boltzmann equation, with our own sum over the three lowest branches. HSE06 and PBEsol take part of their force constants from r²SCAN, so the three aren't independent. Scattering by free carriers is left out, and for dopants that give them the measured added resistivity is typically four times r²SCAN's. For other impurities r²SCAN's is typically off by a factor of 1.6, either way. Both missed our pass mark of 1.5. Defects nearly always lower the conductivity, so the tally of signs says little here."], "members": [{"member": "a charge of +1", "r²SCAN": 2.54, "HSE06": 2.38, "PBEsol": 2.28}, {"member": "a charge of −1", "note": "In r²SCAN the guest has moved 1.7 Å off the site of the O that it replaces, so it isn't a plain substitution, and is more like an interstitial beside a vacancy.", "r²SCAN": 3.91, "HSE06": 3.53, "PBEsol": 3.34}], "agreement": {"all methods": {"on_each_member's_sign": {"agree": 2, "disagree": 0}, "on_each_pair's_order": {"agree": 1, "disagree": 0}}, "HSE06 against r²SCAN": {"on_each_member's_sign": {"agree": 2, "disagree": 0}, "on_each_pair's_order": {"agree": 1, "disagree": 0}, "mean_difference": -0.27, "mean_absolute_difference_as_percent_of_the_mean_size": 8.4, "mean_absolute_difference_in_changes_between_members_as_percent_of_their_mean_size": 16.1}, "PBEsol against r²SCAN": {"on_each_member's_sign": {"agree": 2, "disagree": 0}, "on_each_pair's_order": {"agree": 1, "disagree": 0}, "mean_difference": -0.415, "mean_absolute_difference_as_percent_of_the_mean_size": 12.9, "mean_absolute_difference_in_changes_between_members_as_percent_of_their_mean_size": 22.6}}}, {"quantity": "the fall in the conductivity, as a mean over directions, at 300 K with 1e20 defects per cm³, in per cent", "methods_and_checks": ["Each value is from VASP's force constants in that method, our T-matrix for one defect, and phono3py's Boltzmann equation, with our own sum over the three lowest branches. HSE06 and PBEsol take part of their force constants from r²SCAN, so the three aren't independent. Scattering by free carriers is left out, and for dopants that give them the measured added resistivity is typically four times r²SCAN's. For other impurities r²SCAN's is typically off by a factor of 1.6, either way. Both missed our pass mark of 1.5. Defects nearly always lower the conductivity, so the tally of signs says little here."], "members": [{"member": "a charge of +1", "r²SCAN": 46.9, "HSE06": 47.3, "PBEsol": 45.5}, {"member": "a charge of −1", "note": "In r²SCAN the guest has moved 1.7 Å off the site of the O that it replaces, so it isn't a plain substitution, and is more like an interstitial beside a vacancy.", "r²SCAN": 57.6, "HSE06": 57.1, "PBEsol": 55.1}], "agreement": {"margin": 1.0, "all methods": {"on_each_member's_sign": {"agree": 2, "disagree": 0}, "on_each_pair's_order": {"agree": 1, "disagree": 0}}, "HSE06 against r²SCAN": {"on_each_member's_sign": {"agree": 2, "disagree": 0}, "on_each_pair's_order": {"agree": 1, "disagree": 0}, "mean_difference": -0.05, "mean_absolute_difference_as_percent_of_the_mean_size": 0.9, "mean_absolute_difference_in_changes_between_members_as_percent_of_their_mean_size": 8.4}, "PBEsol against r²SCAN": {"on_each_member's_sign": {"agree": 2, "disagree": 0}, "on_each_pair's_order": {"agree": 1, "disagree": 0}, "mean_difference": -1.95, "mean_absolute_difference_as_percent_of_the_mean_size": 3.7, "mean_absolute_difference_in_changes_between_members_as_percent_of_their_mean_size": 10.3}}}, {"quantity": "the guest's mean stiffness against being moved alone, as a change in per cent from that of the atom that it replaces", "methods_and_checks": ["Each value is from VASP's force constants in that method, our T-matrix for one defect, and phono3py's Boltzmann equation, with our own sum over the three lowest branches. HSE06 and PBEsol take part of their force constants from r²SCAN, so the three aren't independent. Scattering by free carriers is left out, and for dopants that give them the measured added resistivity is typically four times r²SCAN's. For other impurities r²SCAN's is typically off by a factor of 1.6, either way. Both missed our pass mark of 1.5."], "members": [{"member": "a charge of +1", "r²SCAN": -79.0, "HSE06": -80.0, "PBEsol": -80.0}, {"member": "a charge of −1", "note": "In r²SCAN the guest has moved 1.7 Å off the site of the O that it replaces, so it isn't a plain substitution, and is more like an interstitial beside a vacancy.", "r²SCAN": -38.0, "HSE06": -40.0, "PBEsol": -40.0}], "agreement": {"margin": 2.0, "all methods": {"on_each_member's_sign": {"agree": 2, "disagree": 0}, "on_each_pair's_order": {"agree": 1, "disagree": 0}}, "HSE06 against r²SCAN": {"on_each_member's_sign": {"agree": 2, "disagree": 0}, "on_each_pair's_order": {"agree": 1, "disagree": 0}, "mean_difference": -1.5, "mean_absolute_difference_as_percent_of_the_mean_size": 2.6, "mean_absolute_difference_in_changes_between_members_as_percent_of_their_mean_size": 2.4}, "PBEsol against r²SCAN": {"on_each_member's_sign": {"agree": 2, "disagree": 0}, "on_each_pair's_order": {"agree": 1, "disagree": 0}, "mean_difference": -1.5, "mean_absolute_difference_as_percent_of_the_mean_size": 2.6, "mean_absolute_difference_in_changes_between_members_as_percent_of_their_mean_size": 2.4}}}]}